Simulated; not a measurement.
{"formula": "V2ReRu", "space_group": "P4/mmm", "property": "plasma frequency and Fermi velocity", "method": {"name": "r²SCAN", "program": "The DFT code and BoltzTraP2 26.3.1", "known_error": "In our tests on 28 metals, its plasma frequencies missed the measured ones by 13% in the median and were mostly too high, most of all in the magnets Fe and FeSn, at 1.7 and 2.6 times the measured."}, "notes": ["BoltzTraP2 interpolated the bands from 2176 irreducible k-points. The sums over the Fermi surface are at 300 K, without spin–orbit coupling. The plasma frequency is Drude's, unscreened. All electrons are taken to have one mean free path λ, which isn't calculated. Correlations that make electrons heavier are left out.", "These are the figures of the magnetic order that is given, and can change much with that order."], "caution": "The crystal's structure or ground state is in some doubt; see the notes after the results.", "structure": {"cell": {"a": 3.005, "c": 6.025}, "sites": [["V", "2g", 0, 0, 0.247], ["Re", "1c", 0.5, 0.5, 0], ["Ru", "1d", 0.5, 0.5, 0.5]], "relaxed_in": "r²SCAN", "starting_structure": "a calculated one from the Open Quantum Materials Database"}, "values": {"plasma_frequency_eV": 5.27, "rms_fermi_velocity_1e5_m_per_s": 4.12, "resistivity_times_mean_free_path_1e-16_ohm_m2": 8.1, "lowest_plasma_frequency_eV": 4.88, "highest_plasma_frequency_eV": 5.45, "resistivity_times_mean_free_path_along_best_axis_1e-16_ohm_m2": 7.59, "resistivity_times_mean_free_path_along_worst_axis_1e-16_ohm_m2": 9.34, "spin_polarisation_of_current_percent": 32}, "ground_state": {"method": "r²SCAN", "program": "dft", "energy_above_hull_meV_per_atom": 5, "magnetic_order": "ferromagnetic", "kind_of_order_is_decided_in_this_method": false}, "notes_on_the_results": {"notes": ["The plasma frequency is 5.45 eV in the ab plane and 4.88 along c, with a root mean square of 5.27.", "The resistivity times λ is 7.59 × 10⁻¹⁶ Ω m² in the ab plane and 9.34 along c, with a harmonic mean of 8.10.", "The mean plasma frequency is 4.28 eV for the majority spin and 3.08 eV for the minority spin, which add in squares. In these sums the two spins have 0.67 and 0.18 states per eV and atom, with root-mean-square velocities of 3.76 and 5.24 × 10⁵ m/s. With one relaxation time, the current's spin polarisation is 32%, in favour of the majority spin.", "The remaining notes are on the crystal's structure and ground state.", "The magnetic order is undecided, since the lowest states are too close to rank with confidence. DFT often gives a metal weak moments that the real one lacks, so this one's may not be real."]}, "run_times": {"this_property": ["r²SCAN single point with band energies, 8 runs (4 atoms, 3,872 k-points, spin-polarised): from 10 s (bands at 320 k-points) to 20 s (bands at 1,088 k-points) on 16 vCPUs (Intel Xeon), summing to 2.2 min.", "BoltzTraP2, band interpolation and Boltzmann transport, 4 runs (4 atoms, 11 bands): from 9 s (135 irreducible k-points) to 64 s (2,176 irreducible k-points) on 4 vCPUs (AMD EPYC), summing to 1.8 min.", "Together these used 43 vCPU-minutes."]}}